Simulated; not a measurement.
{"formula": "La2Si2O7", "space_group": "P-1", "property": "electric field gradients and quadrupole couplings", "method": {"name": "r²SCAN", "program": "dft", "known_error": "In our tests on 74 crystals, 83 quadrupole couplings of various elements lay typically 10% from the measured ones, and within 25% four times in five, though small ones can be far off."}, "notes": ["The gradients are for atoms at rest. Vzz is the tensor's principal value of largest size. A coupling is the size of eQVzz/h, for the isotope's tabulated quadrupole moment Q (Stone, IAEA, INDC(NDS)-0833, 2021). A site's number counts its element's sites in the structure's order.", "The remaining notes are on the crystal's structure and ground state.", "A crystal with this formula and space group has been made, but this one began from another, predicted structure, and needn't have the same arrangement of atoms.", "The gap in r²SCAN is typically 20 to 30% too narrow, by our tests."], "caution": "Some of these results are doubtful; see the notes after them.", "values": {"sites": {"La1": {"Vzz_1e21_V_per_m2": 12.5, "asymmetry": 0.72, "Vzz_axis": "at 82° to its shortest bond (to O)", "isotope": "139La", "quadrupole_coupling_size_MHz": 62.4, "highest_NQR_line_MHz": 12.6}, "La2": {"Vzz_1e21_V_per_m2": -16.3, "asymmetry": 0.86, "Vzz_axis": "at 18° to its shortest bond (to O)", "isotope": "139La", "quadrupole_coupling_size_MHz": 81.4, "highest_NQR_line_MHz": 16.1}, "La3": {"Vzz_1e21_V_per_m2": 21.7, "asymmetry": 0.47, "Vzz_axis": "at 81° to its shortest bond (to O)", "isotope": "139La", "quadrupole_coupling_size_MHz": 108, "highest_NQR_line_MHz": 22.6}, "La4": {"Vzz_1e21_V_per_m2": -20.5, "asymmetry": 0.62, "Vzz_axis": "at 32° to its shortest bond (to O)", "isotope": "139La", "quadrupole_coupling_size_MHz": 102, "highest_NQR_line_MHz": 21.0}, "Si1": {"Vzz_1e21_V_per_m2": 2.25, "asymmetry": 0.42}, "Si2": {"Vzz_1e21_V_per_m2": 3.07, "asymmetry": 0.96}, "Si3": {"Vzz_1e21_V_per_m2": 2.52, "asymmetry": 0.91}, "Si4": {"Vzz_1e21_V_per_m2": 4.14, "asymmetry": 0.48}, "O1": {"Vzz_1e21_V_per_m2": 4.41, "asymmetry": 0.32, "isotope": "17O", "quadrupole_coupling_size_MHz": 2.73, "highest_NQR_line_MHz": 0.804}, "O2": {"Vzz_1e21_V_per_m2": 3.3, "asymmetry": 0.28, "isotope": "17O", "quadrupole_coupling_size_MHz": 2.04, "highest_NQR_line_MHz": 0.603}, "O3": {"Vzz_1e21_V_per_m2": 4.22, "asymmetry": 0.19, "isotope": "17O", "quadrupole_coupling_size_MHz": 2.61, "highest_NQR_line_MHz": 0.777}, "O4": {"Vzz_1e21_V_per_m2": 5.25, "asymmetry": 0.33, "isotope": "17O", "quadrupole_coupling_size_MHz": 3.25, "highest_NQR_line_MHz": 0.955}, "O5": {"Vzz_1e21_V_per_m2": 4.11, "asymmetry": 0.14, "isotope": "17O", "quadrupole_coupling_size_MHz": 2.54, "highest_NQR_line_MHz": 0.76}, "O6": {"Vzz_1e21_V_per_m2": 3.3, "asymmetry": 0.51, "isotope": "17O", "quadrupole_coupling_size_MHz": 2.04, "highest_NQR_line_MHz": 0.585}, "O7": {"Vzz_1e21_V_per_m2": 4.33, "asymmetry": 0.18, "isotope": "17O", "quadrupole_coupling_size_MHz": 2.68, "highest_NQR_line_MHz": 0.799}, "O8": {"Vzz_1e21_V_per_m2": 7.69, "asymmetry": 0.38, "isotope": "17O", "quadrupole_coupling_size_MHz": 4.76, "highest_NQR_line_MHz": 1.39}, "O9": {"Vzz_1e21_V_per_m2": 4.79, "asymmetry": 0.66, "isotope": "17O", "quadrupole_coupling_size_MHz": 2.97, "highest_NQR_line_MHz": 0.831}, "O10": {"Vzz_1e21_V_per_m2": 4.1, "asymmetry": 0.39, "isotope": "17O", "quadrupole_coupling_size_MHz": 2.54, "highest_NQR_line_MHz": 0.741}, "O11": {"Vzz_1e21_V_per_m2": 4.67, "asymmetry": 0.26, "isotope": "17O", "quadrupole_coupling_size_MHz": 2.89, "highest_NQR_line_MHz": 0.856}, "O12": {"Vzz_1e21_V_per_m2": 4.59, "asymmetry": 0.51, "isotope": "17O", "quadrupole_coupling_size_MHz": 2.84, "highest_NQR_line_MHz": 0.814}, "O13": {"Vzz_1e21_V_per_m2": 7.33, "asymmetry": 0.57, "isotope": "17O", "quadrupole_coupling_size_MHz": 4.54, "highest_NQR_line_MHz": 1.29}, "O14": {"Vzz_1e21_V_per_m2": 4.58, "asymmetry": 0.17, "isotope": "17O", "quadrupole_coupling_size_MHz": 2.83, "highest_NQR_line_MHz": 0.845}}}, "structure": {"cell": {"a": 6.857, "b": 6.949, "c": 12.534, "alpha": 86, "beta": 90.03, "gamma": 89.63}, "sites": [["La", "2i", 0.0531, 0.17, 0.1201], ["La", "2i", 0.12, 0.4157, 0.3621], ["La", "2i", 0.3499, 0.6763, 0.1004], ["La", "2i", 0.3573, 0.2457, 0.629], ["Si", "2i", 0.1457, 0.3457, 0.8832], ["Si", "2i", 0.155, 0.8738, 0.3921], ["Si", "2i", 0.3731, 0.7587, 0.5962], ["Si", "2i", 0.4888, 0.8227, 0.8215], ["O", "2i", 0.0019, 0.5027, 0.8196], ["O", "2i", 0.0076, 0.8287, 0.078], ["O", "2i", 0.0229, 0.2663, 0.5645], ["O", "2i", 0.0843, 0.07, 0.3274], ["O", "2i", 0.2293, 0.5818, 0.6187], ["O", "2i", 0.2447, 0.4045, 0.9941], ["O", "2i", 0.2933, 0.7328, 0.3235], ["O", "2i", 0.2916, 0.9172, 0.5001], ["O", "2i", 0.3092, 0.7836, 0.9027], ["O", "2i", 0.3229, 0.276, 0.81], ["O", "2i", 0.368, 0.0146, 0.136], ["O", "2i", 0.3742, 0.3606, 0.2052], ["O", "2i", 0.3962, 0.8954, 0.6986], ["O", "2i", 0.4216, 0.3234, 0.4436]], "relaxed_in": "r²SCAN", "starting_structure": "a calculated one from the Open Quantum Materials Database"}, "ground_state": {"method": "r²SCAN", "program": "dft", "energy_above_hull_meV_per_atom": 17, "magnetic_order": "none"}, "notes_on_the_results": {"notes": ["Where the asymmetry is near 1, Vzz's sign and axis say little.", "The remaining notes are on the crystal's structure and ground state.", "The crystal lies 17 meV per atom above another structure of this formula, in space group P4_1."]}, "run_times": {"this_property": ["r²SCAN single point with electric field gradients (44 atoms, 64 k-points): 27 s on 16 vCPUs (AMD EPYC)."]}}